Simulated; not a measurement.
{"formula": "Cs4HfTe4", "space_group": "I-42m", "property": "orbital make-up of the electronic states", "method": {"name": "r²SCAN+rVV10, with Löwdin's projections of the states", "program": "our DFT code", "known_error": "In our tests on 61 crystals, our DFT code and VASP agreed within 0.05 eV on a centre and 1 point on a share nine times in ten, but another choice of orbitals often changes a share by 10 to 60% of itself, and typically moves a centre by 0.1 eV, or by 0.3 for an early metal's d and 0.7 for a metal's p."}, "notes": ["Our DFT code projects the states on free atoms' orbitals, made orthogonal by Löwdin's method, and our own script averages over energy, so counts and shares are approximate.", "A shell's centre is the mean energy of the middle 80% of its filled states, over all its element's atoms, and its marks are the means around their 10% and 90% points. Its count includes its share of the bonds, so a formally empty shell has one too.", "Energies are from the valence-band top, and states are counted down to −17 eV. A shell may have gaps between its marks, so its centre is a mean and needn't be a level. Weight in a distant band can pull a mark far out, and the centre too.", "The shares of the highest filled and the lowest empty state are means over any states that are degenerate with them. Those within 0.3 eV can differ, since a flatter band nearby can outweigh that state.", "The rest of the states lies in shells that aren't named, such as most elements' outer s, or in no orbital, as between the atoms. At the lowest empty state it is so large that the named shells are a poor description. Most metals' empty p shells aren't projected on, so their neighbours' counts and shares take in part of that weight.", "The empty d shell of Cs isn't projected on, so the other atoms' shares take in part of that weight.", "These states are calculated without spin–orbit coupling, which would split Cs 5p, Hf 5d and Te 5p.", "The remaining notes are on the crystal's structure and ground state.", "The gap in r²SCAN+rVV10 is typically 20 to 30% too narrow, by our tests.", "With spin–orbit coupling a gap in r²SCAN+rVV10 is usually too narrow, so it needn't be nearer the real one than the gap without."], "structure": {"cell": {"a": 7.672, "c": 15.241}, "sites": [["Cs", "8i", 0.1961, 0.1961, 0.3574], ["Hf", "2a", 0, 0, 0], ["Te", "8i", 0.203, 0.203, 0.1049]], "relaxed_in": "r²SCAN+rVV10", "starting_structure": "a calculated one from the Alexandria database"}, "values": {"filled_shells": {"Cs 5p": {"electrons_per_atom": 6.0, "centre_eV": -8.25, "lower_mark_eV": -8.6, "upper_mark_eV": -8.1}, "Hf 5d": {"electrons_per_atom": 2.8, "centre_eV": null, "lower_mark_eV": null, "upper_mark_eV": -0.9}, "Te 5s": {"electrons_per_atom": 1.8, "centre_eV": -9.55, "lower_mark_eV": -10.0, "upper_mark_eV": -8.5}, "Te 5p": {"electrons_per_atom": 4.9, "centre_eV": -0.9, "lower_mark_eV": -1.8, "upper_mark_eV": -0.1}}, "shares_within_0.3_eV_of_the_valence_band_top_percent": {"Te 5p": 96, "the rest": 4}, "shares_within_0.3_eV_of_the_conduction_band_bottom_percent": {"Hf 5d": 51, "Te 5p": 13, "Te 5s": 2, "the rest": 34}, "shares_of_the_highest_filled_state_percent": {"Te 5p": 97, "the rest": 3}, "shares_of_the_lowest_empty_state_percent": {"Hf 5d": 47, "Te 5p": 8, "Te 5s": 1, "the rest": 44}}, "ground_state": {"method": "r²SCAN+rVV10", "program": "our DFT code", "energy_above_hull_meV_per_atom": 32, "magnetic_order": "none"}, "notes_on_the_results": {"notes": ["Part of Hf 5d lies far down, among the s bands, which pull its lower mark down to −6.5 eV, and can pull its centre too, which comes out at −1.45 eV, so neither is given as a value.", "The highest energy at which Cs 5p holds most of the states is −7.97 eV, and the next band begins 5.40 eV above that.", "The remaining notes are on the crystal's structure and ground state.", "The crystal lies 32 meV per atom above another structure of this formula, one built by analogy with a form of Cs₄HfO₄, in space group P2_1/c."]}, "run_times": {"this_property": ["Our DFT code, r²SCAN+rVV10 single point with density of states (9 atoms, 4×4×4 k-mesh, 8×8×8 k-mesh for the density of states): 46 s on 16 vCPUs (Intel Xeon)."]}}